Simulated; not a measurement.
{"formula": "Rb(H2SeO3)(HSeO3)", "space_group": "P2_12_12_1", "property": "orbital make-up of the electronic states", "method": {"name": "r²SCAN, with Löwdin's projections of the states", "program": "our DFT code", "known_error": "In our tests on 61 crystals, our DFT code and VASP agreed within 0.05 eV on a centre and 1 point on a share nine times in ten, but another choice of orbitals often changes a share by 10 to 60% of itself, and typically moves a centre by 0.1 eV, or by 0.3 for an early metal's d and 0.7 for a metal's p."}, "notes": ["Our DFT code projects the states on free atoms' orbitals, made orthogonal by Löwdin's method, and our own script averages over energy, so counts and shares are approximate.", "A shell's centre is the mean energy of the middle 80% of its filled states, over all its element's atoms, and its marks are the means around their 10% and 90% points. Its count includes its share of the bonds, so a formally empty shell has one too.", "Energies are from the valence-band top, and states are counted down to −12 eV, or −17 for Rb 4p. A shell may have gaps between its marks, so its centre is a mean and needn't be a level. Weight in a distant band can pull a mark far out, and the centre too.", "The shares of the highest filled and the lowest empty state are means over any states that are degenerate with them. Those within 0.3 eV can differ, since a flatter band nearby can outweigh that state.", "The rest of the states lies in shells that aren't named, such as most elements' outer s, or in no orbital, as between the atoms. Most metals' empty p shells aren't projected on, so their neighbours' counts and shares take in part of that weight.", "These states are calculated without spin–orbit coupling, which would split Rb 4p and Se 4p.", "The remaining notes are on the crystal's structure and ground state.", "The gap in r²SCAN is typically 20 to 30% too narrow, by our tests."], "caution": "Some of these results are doubtful; see the notes after them.", "structure": {"cell": {"a": 5.941, "b": 6.268, "c": 17.84}, "sites": [["Rb", "4a", 0.016, 0.0224, 0.3341], ["H", "4a", 0.0269, 0.2485, 0.7174], ["H", "4a", 0.1502, 0.0416, 0.1375], ["H", "4a", 0.2275, 0.7041, 0.5158], ["Se", "4a", 0.0215, 0.9171, 0.9945], ["Se", "4a", 0.0378, 0.4476, 0.8557], ["O", "4a", 0.0276, 0.4461, 0.4129], ["O", "4a", 0.055, 0.72, 0.8311], ["O", "4a", 0.1742, 0.3234, 0.7879], ["O", "4a", 0.2053, 0.5654, 0.5444], ["O", "4a", 0.2389, 0.9025, 0.6773], ["O", "4a", 0.2437, 0.0721, 0.9769]], "relaxed_in": "r²SCAN", "starting_structure": "a measured one from the Crystallography Open Database"}, "values": {"filled_shells": {"Rb 4p": {"electrons_per_atom": 6.0, "centre_eV": -8.73, "lower_mark_eV": -8.8, "upper_mark_eV": -8.6}, "H 1s": {"electrons_per_atom": 0.4, "centre_eV": -6.84, "lower_mark_eV": -10.9, "upper_mark_eV": -2.8}, "Se 4p": {"electrons_per_atom": 2.2, "centre_eV": -4.82, "lower_mark_eV": -7.7, "upper_mark_eV": -1.7}, "O 2p": {"electrons_per_atom": 4.9, "centre_eV": -2.94, "lower_mark_eV": -7.1, "upper_mark_eV": -0.8}}, "shares_within_0.3_eV_of_the_valence_band_top_percent": {"O 2p": 75, "Se 4p": 12, "H 1s": 1, "the rest": 12}, "shares_within_0.3_eV_of_the_conduction_band_bottom_percent": {"Se 4p": 54, "O 2p": 26, "H 1s": 2, "the rest": 18}, "shares_of_the_highest_filled_state_percent": {"O 2p": 76, "Se 4p": 11, "the rest": 12}, "shares_of_the_lowest_empty_state_percent": {"Se 4p": 54, "O 2p": 25, "H 1s": 2, "the rest": 19}}, "ground_state": {"method": "r²SCAN", "program": "our DFT code", "energy_above_hull_meV_per_atom": 0, "magnetic_order": "none"}, "notes_on_the_results": {"notes": ["What a shell has below the lowest energy that is counted, as in the 2s bands of N, O and F, is left out, so its count can be short. That limit may run through a band here, so the marks and centres of H 1s may depend on it.", "The highest energy at which Rb 4p holds most of the states is −8.61 eV, and the next band begins 0.60 eV above that.", "The remaining notes are on the crystal's structure and ground state.", "Learned potentials relaxed some other structures of this formula and put them higher, and DFT didn't calculate them, so one may still be lower."]}, "run_times": {"this_property": ["Our DFT code, r²SCAN single point with density of states (48 atoms, 60 k-points, 360-point k-mesh for the density of states): 3.8 min on 16 vCPUs (AMD EPYC)."]}}